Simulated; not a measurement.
{"formula": "Y5Zr4Co4", "space_group": "I4/m", "property": "magnetocrystalline anisotropy and orbital moments", "method": {"name": "r²SCAN with spin–orbit coupling, in the projected form, by second variation, summed by tetrahedra, without the spins' canting", "program": "dft", "known_error": "On 20 ferromagnetic metals in our tests, given their measured structures and orders, it had the measured easy direction for 16 and the anisotropy constant within a factor of two for 10, but another order can reverse its sign. r²SCAN has no unique form for spins that can tilt. On 60 random magnets with small cells, in the DFT code but with smearing, older PAW data and coarser k-meshes, the spin–orbit part in its multicollinear form, which we trust less, differed from the projected form's by a median of 21%, and had the other sign for 6."}, "notes": ["The anisotropy is for 0 K, and includes the dipolar energy. We haven't tested the orbital moments against measurements.", "An element's sites are numbered as they come in the structure.", "The remaining notes are on the crystal's structure and ground state.", "r²SCAN puts the magnetic metals Cr, Fe and Co too low in energy beside many of their compounds, so one that has been made can seem unstable, most of all where that element is among its competing phases.", "r²SCAN can give a metal moments that are too large, or that the real one lacks, and can choose the wrong order."], "caution": "Some of these results are doubtful; see the notes after them.", "structure": {"cell": {"a": 12.932, "c": 3.481}, "sites": [["Y", "2a", 0, 0, 0], ["Y", "8h", 0.2974, 0.3649, 0], ["Zr", "8h", 0.1311, 0.5648, 0], ["Co", "8h", 0.0417, 0.2209, 0]], "relaxed_in": "r²SCAN", "starting_structure": "a calculated one from the Alexandria database"}, "values": {"anisotropy_constant_MJ_per_m3": 0.02, "anisotropy_energy_meV_per_magnetic_atom": 0.0092, "easy_axis": "c", "direction_is_clear_of_the_k_point_error": true, "spin_magnetisation_T": 0.13, "orbital_moments_μB": {"spins along c": {"Y1": -0.008, "Y2": -0.003, "Zr": -0.007, "Co": 0.061}, "spins along a": {"Y1": -0.008, "Y2": -0.006, "Zr": -0.009, "Co": 0.058}}}, "ground_state": {"method": "r²SCAN", "program": "dft", "energy_above_hull_meV_per_atom": 154, "magnetic_order": "ferromagnetic"}, "notes_on_the_results": {"notes": ["Spin–orbit coupling is added to the collinear state by second variation. In r²SCAN the spin moments within atomic spheres are Y1 −0.13, Y2 −0.06, Zr −0.12, Co 1.37 μB.", "The easy axis is c. Spins at right angles to it, along a, cost 0.0092 meV per magnetic atom more, so K = 0.0202 MJ/m³, to within about 0.0023 from the k-points and how they are summed.", "In meV per magnetic atom, the energy along a less that along c is made of +0.0051 from spin–orbit coupling in second variation with smearing, +0.0010 from removing the smearing and +0.0031 from the dipolar fields between the atoms (without a sample's shape). Half the change in each element's spin–orbit energy is Y −0.0181, Zr −0.0097, Co +0.0327. That splits what two elements cause together equally between them, and would add up to the first part if second order were exact.", "Orbital moments are means over a site's atoms, projected on orthogonalised (Löwdin) atomic orbitals, in second variation, and positive where parallel to the atom's spin.", "The anisotropy field 2|K|/M would be 0.379 T and the hardness 1.19, but no field, magnetic hardness or energy product is given as a value where μ₀M is under 0.2 T.", "The elements' parts nearly cancel, so second variation may be far off a self-consistent result.", "The dipolar part is summed over the spin density of the run without spin–orbit coupling. It leaves out each atom's field on itself, taking an atom to be all the points that lie nearest to it. With touching spheres as the atoms, it would be +0.0026 meV per magnetic atom, in place of +0.0031.", "In its projected form, r²SCAN sees the spin density only along the direction that is being tested, so a tilt of the spins away from that direction has no exchange field. Symmetry lets the spins cant when they lie along some of these directions. The projected form leaves out the energy of that canting, which can exceed the whole anisotropy, and reverse its sign.", "The finest k-mesh has 1,080 points. The directions' energies are summed on it by tetrahedra, which have no smearing but converge more slowly with the k-mesh. The density, the spin and orbital moments and the elements' shares have a Gaussian smearing of 0.1 eV. The PAW data and the cutoff, of 561 eV, are the defaults of the DFT code."]}, "run_times": {"this_property": ["r²SCAN single point (13 atoms, 135 k-points, spin-polarised): 97 s on 4 vCPUs (Intel Xeon).", "NumPy and SciPy, dipolar sum over the spin density: 21 s on 4 vCPUs (Intel Xeon).", "r²SCAN single point with force-theorem magnetic anisotropy, continued from the converged state (13 atoms, 135 k-points, 1,080-point k-mesh for the non-self-consistent bands, spin-polarised): 10 min on 4 vCPUs (Intel Xeon).", "Together these used 49 vCPU-minutes."]}}